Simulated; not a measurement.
{"formula": "KZn4(PO4)3", "space_group": "Pccn", "property": "effective masses", "method": {"name": "r²SCAN without spin–orbit coupling or phonons, as the bare bands' conductivity masses, averaged over each edge's carriers at 300 K", "program": "The DFT code and BoltzTraP2 26.3.1", "known_error": "We have no test on bands as narrow as its holes', whose masses depend strongly on the functional, and whose real carriers often hop as small polarons, while in our tests the electrons' masses of 12 semiconductors were 8% off HSE06's."}, "notes": ["A carrier's mass is the harmonic mean over directions.", "The distance to the next band is the least at one k-point, among the states within 0.1 eV of the edge.", "Values are capped at 50 mₑ. A heavier mass is only rough, and the interpolation's noise can make it far too light.", "Coordinates of k are in the reciprocal axes of the conventional cell.", "The remaining notes are on the crystal's structure and ground state.", "The gap in r²SCAN is typically 20 to 30% too narrow, by our tests."], "structure": {"cell": {"a": 8.166, "b": 13.817, "c": 9.625}, "sites": [["K", "4c", 0.25, 0.25, 0.1915], ["Zn", "8e", 0.0868, 0.6454, 0.4967], ["Zn", "8e", 0.1056, 0.5509, 0.1922], ["P", "4d", 0.25, 0.75, 0.2538], ["P", "8e", 0.2449, 0.0657, 0.4335], ["O", "8e", 0.0968, 0.7378, 0.3428], ["O", "8e", 0.1181, 0.0876, 0.3212], ["O", "8e", 0.1322, 0.1498, 0.9358], ["O", "8e", 0.1593, 0.5293, 0.3919], ["O", "8e", 0.1674, 0.0528, 0.5758], ["O", "8e", 0.2362, 0.6601, 0.6555]], "relaxed_in": "r²SCAN", "starting_structure": "a measured one from the Crystallography Open Database"}, "values": {"electron_mass_mₑ": 0.5, "electron_masses_by_direction_mₑ": {"along c": 0.48, "along a": 0.5, "along b": 0.52}, "electron_density_of_states_mass_mₑ": 0.5, "effective_density_of_conduction_states_at_300_K_per_cm3": 8.8e+18, "conduction_bottom_at": "Γ", "distance_to_the_next_conduction_band_eV": 0.65, "hole_mass_mₑ": 8.8, "hole_masses_by_direction_mₑ": {"along c": 3.5, "along a": 24, "along b": "over 50"}, "hole_density_of_states_mass_mₑ": 12, "effective_density_of_valence_states_at_300_K_per_cm3": 1e+21, "valence_top_at": "near k = (0.33, 0, 0)", "distance_to_the_next_valence_band_eV": 0.0}, "ground_state": {"method": "r²SCAN", "program": "dft", "energy_above_hull_meV_per_atom": 0, "magnetic_order": "none"}, "notes_on_the_results": {"notes": ["The valence band comes within 0.02 eV of its top at Γ too.", "Holes, whose edge lies at a point near k = (0.33, 0, 0): 3.48 mₑ along c, 23.9 along a and 98 along b, with a harmonic mean of 8.83. Their band comes within 0.02 eV of that edge at Γ, where the gap counts as direct. Their density-of-states mass, with all bands and valleys, is 12.0 mₑ. At the edge's own wavevector, the next band lies 0.03 eV lower. Among the states within 0.1 eV of the edge, that vertical distance falls to zero."]}, "run_times": {"this_property": ["r²SCAN single point with band energies, 9 runs (80 atoms, 12 k-points): from 15 s (bands at 1 k-point) to 4.1 min (bands at 160 k-points) on 16 vCPUs, summing to 17 min.", "BoltzTraP2, band interpolation and Boltzmann transport (80 atoms, 19 bands, 299 irreducible k-points): 12 s on 4 vCPUs (AMD EPYC).", "Together these used 4.6 vCPU-hours."]}}